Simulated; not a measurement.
{"series": "Thermal ALD on β-Mo₂N(001) from Mo(PF3)6", "what_changes": "the co-reactant", "about": "These values are gathered from the members' own records, and the series may have further members that aren't given here. A pair of members is compared in the methods that have both. The methods disagree on it if two put it in opposite orders, each by more than any stated margin, and it's otherwise too close to tell if one is within that margin. Signs are counted likewise. A percentage is null where the mean size is within the margin. Agreement between methods doesn't show that they're right.", "quantities": [{"quantity": "the width of the film's window of self-limited growth up to 400 °C, in K (25 for each temperature in it)", "methods_and_checks": ["Our own mean-field simulations of thermal ALD on one face of the film, every 25 °C from 50 to 650 °C, with rate constants from plane-wave DFT: rev-vdW-DF2's structures and vibrations, and each functional's single points. Doses are 10 Pa of the precursor for 2 s and 100 Pa of each co-reactant for 10 s. optB88-vdW is close kin to rev-vdW-DF2, and RPBE has no dispersion, which can give a molecule a false barrier to landing. The model has only the film's own surface and buries free carbon only where a quantity says so, so it can miss the decomposition that ends a real window. It assumes that by-products never return, so that an uphill cycle can run, that a dose of Si or B limits itself, and that just one layer of a compound film can react in a cycle, and mixes freely. It also assumes that H and a co-reactant's own species don't crowd the precursor's, though in DFT's layers they do. Many windows rest on that, so a note gives rev-vdW-DF2's value with shared crowding where it differs. Each cycle has its own list of steps, whose choice can change a carbon-bearing precursor's growth hundreds of times, and decide whether there is any. A full layer can jam, since a step's products need their whole size in it, which can give a false lack of growth. Growth can be very sensitive to those sizes: making one residue 7% smaller cut one cycle's a hundredfold, and giving fragments that differ only in H their own sizes, in place of one, moved some onsets by over 200 K, in several functionals alike. Growth counts as the film's where it's near its composition, the precursor doesn't go on depositing with its residues, and no one foreign solid stays favoured, with over one atom a nm² of its foreign elements on the face, through all the doses (in unlimited growth, the precursor's) of the last cycle, or of most of the last ones where they swing. One usually is after some dose, so a real film may be impure. Growth doesn't count as self-limited where a longer dose of the precursor, or of a co-reactant with Al or Zn, was found to raise the deposit steeply, to several layers. All four functionals put every checked deposition from a halide, a carbonyl or RuO4 too far uphill, by about half of its enthalpy's mean size, so a lack of growth, or etching, may be false even where they agree. This model missed our pass mark against published processes (70% of each outcome right, and temperatures within 50 K, better than guessing their median and 75% in order). So did an earlier version, whose cases guided its changes. It ran at its own doses, on flat faces, and is fitted to no case, but wasn't built blind to any. Growth counted, self-limited or not, at any temperature that the paper tried, unless one foreign solid stayed favoured. The figures are rev-vdW-DF2's. Its new cases are too few for a pass. Of 6 processes that grew the metal, it grew it in 3, but all of those are just old cases with one more dose. In 6 that grew an oxide or a nitride, it grew no metal, but nothing else either. For 7 precursors, its temperatures of decomposition were a mean 219 K from the published ones (42% of the absolute temperature; +162 K with its sign), or 120 K (23%; +40 K) if their carbon can become graphite, against 85 K for guessing their median. Many of the published ones are only upper bounds, and one is disputed. On the old cases, which are no test of the changes, it grew the metal in 19 of the 24 that did (RPBE in 4, and rev-vdW-DF2 in 2 if every adsorbate crowds every other), and wrongly in 3 of the 11 that didn't. It was off by 78 K (16%; +58 K) in 18 lowest reported temperatures of growth, against 47 K for guessing, and by 267 K (50%; +255 K) in 8 of decomposition, or 126 K (24%; +37 K) with graphite, against 86 K. Temperatures outside 50 to 650 °C count as those ends, and without graphite 9 of the 15 precursors didn't decompose below 650 °C. Most of the processes that grew the metal burn the ligands of Ru, Rh or Ir, and none confirms the model's growth from a chloride, or of a silicide or an aluminide. The model also missed our pass mark on published processes for Co, Cu, Ni, Pt, W and four nitrides, with no silicide or aluminide among them. They were listed beforehand, but the model was then changed after runs on closely related cycles, and a few weren't calculated. In rev-vdW-DF2 it grew the metal in 13 of 15 that did (7 if every adsorbate crowds every other, and 4 in RPBE), though two of those were only a Cu precursor's own decomposition. The count stayed at 13 until more of nitrogen's steps were added, which made it 14, but that came after these results had been seen, so the gain is no test. It grew the metal in just 2 of 12 more that had been set aside as poorer tests. It grew a conducting nitride in 2 of 10 that did, and only from 450 °C. Of 28 that gave an oxide, another nitride or nothing, it wrongly grew the conductor in 11 (4 with that crowding), and nothing in 14. With O₂ or O₃ as the only co-reactant, all 12 processes of Co, Cu, Ni and W really gave oxides, but it gave the metal in 7. It was off by a mean 122 K (23% of the absolute temperature; +89 K with its sign) in 11 lowest reported temperatures of growth, most of all on the nitrides, against 79 K for guessing their median. In 11 temperatures of decomposition, many only bounds and none on Cu or Ni, it was off by 264 K (51%; +264 K), or 135 K (26%; +84 K) with graphite, against 66 K. Those figures count as 650 °C the 2 that didn't grow below that, and the 7 that didn't decompose (1 with graphite)."], "members": [{"member": "(CH3)2NNH2", "note": "On a nitride the model has only some of the states through which a real cycle may run, and the metal has to lose its halogens and organic ligands before it joins the film. That can decide the outcome, so a lack of growth may be false. Near or below the simulated amounts of C*, DFT's layers rebuild the face or react, so their saturation is unsure, and a real face may go on reacting.", "rev-vdW-DF2": 0.0, "r²SCAN+rVV10": 0.0, "optB88-vdW": 0.0, "RPBE": 0.0}, {"member": "(CH3)3CNH2", "note": "On a nitride the model has only some of the states through which a real cycle may run, and the metal has to lose its halogens and organic ligands before it joins the film. That can decide the outcome, so a lack of growth may be false.", "rev-vdW-DF2": 0.0, "r²SCAN+rVV10": 0.0, "optB88-vdW": 0.0, "RPBE": 0.0}, {"member": "H2 and then NH3", "note": "On a nitride the model has only some of the states through which a real cycle may run, and the metal has to lose its halogens and organic ligands before it joins the film. That can decide the outcome, so a lack of growth may be false. Near or below the simulated amounts of N*, DFT's layers rebuild the face or react, so their saturation is unsure, and a real face may go on reacting.", "rev-vdW-DF2": 0.0, "r²SCAN+rVV10": 0.0, "optB88-vdW": 0.0, "RPBE": 0.0}, {"member": "N2H4", "note": "On a nitride the model has only some of the states through which a real cycle may run, and the metal has to lose its halogens and organic ligands before it joins the film. That can decide the outcome, so a lack of growth may be false. Near or below the simulated amounts of N*, DFT's layers rebuild the face or react, so their saturation is unsure, and a real face may go on reacting.", "rev-vdW-DF2": 0.0, "r²SCAN+rVV10": 0.0, "optB88-vdW": 0.0, "RPBE": 0.0}, {"member": "NH3", "note": "On a nitride the model has only some of the states through which a real cycle may run, and the metal has to lose its halogens and organic ligands before it joins the film. That can decide the outcome, so a lack of growth may be false. Near or below the simulated amounts of N*, DFT's layers rebuild the face or react, so their saturation is unsure, and a real face may go on reacting.", "rev-vdW-DF2": 0.0, "r²SCAN+rVV10": 0.0, "optB88-vdW": 0.0, "RPBE": 0.0}, {"member": "NH3 and then H2", "note": "On a nitride the model has only some of the states through which a real cycle may run, and the metal has to lose its halogens and organic ligands before it joins the film. That can decide the outcome, so a lack of growth may be false. Near or below the simulated amounts of N*, DFT's layers rebuild the face or react, so their saturation is unsure, and a real face may go on reacting.", "rev-vdW-DF2": 0.0, "r²SCAN+rVV10": 0.0, "optB88-vdW": 0.0, "RPBE": 0.0}], "agreement": {"margin": 25.0, "all methods but RPBE": {"on_each_member's_sign": {"agree": 0, "disagree": 0, "too_close_to_tell": 6}, "on_each_pair's_order": {"agree": 0, "disagree": 0, "too_close_to_tell": 15}}, "all methods": {"on_each_member's_sign": {"agree": 0, "disagree": 0, "too_close_to_tell": 6}, "on_each_pair's_order": {"agree": 0, "disagree": 0, "too_close_to_tell": 15}}, "r²SCAN+rVV10 against rev-vdW-DF2": {"on_each_member's_sign": {"agree": 0, "disagree": 0, "too_close_to_tell": 6}, "on_each_pair's_order": {"agree": 0, "disagree": 0, "too_close_to_tell": 15}, "mean_difference": 0.0, "mean_absolute_difference_as_percent_of_the_mean_size": null, "mean_absolute_difference_in_changes_between_members_as_percent_of_their_mean_size": null}, "optB88-vdW against rev-vdW-DF2": {"on_each_member's_sign": {"agree": 0, "disagree": 0, "too_close_to_tell": 6}, "on_each_pair's_order": {"agree": 0, "disagree": 0, "too_close_to_tell": 15}, "mean_difference": 0.0, "mean_absolute_difference_as_percent_of_the_mean_size": null, "mean_absolute_difference_in_changes_between_members_as_percent_of_their_mean_size": null}, "RPBE against rev-vdW-DF2": {"on_each_member's_sign": {"agree": 0, "disagree": 0, "too_close_to_tell": 6}, "on_each_pair's_order": {"agree": 0, "disagree": 0, "too_close_to_tell": 15}, "mean_difference": 0.0, "mean_absolute_difference_as_percent_of_the_mean_size": null, "mean_absolute_difference_in_changes_between_members_as_percent_of_their_mean_size": null}}}]}